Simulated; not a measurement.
{"formula": "Bi25VO40", "space_group": "C2", "property": "point defect", "of": {"defect": "O vacancy", "site": ["O", "4c", 0.14, 0.8945, 0.9939]}, "method": {"name": "r²SCAN supercell at one k-point, searched from several starting structures in PBEsol, corrected for its size, and set against HSE06's band edges", "program": "VASP 6.6.1, with our DFT code for the band edges and the permittivity, and pydefect 0.10.1 for the correction", "known_error": "Seven anion vacancies' levels were 0.6 eV from measured ones on average; formation energies were 0.5 eV off for Schottky and Frenkel pairs, nearly all in halides, and a like calculation of neutral oxygen vacancies was 0.8 eV off."}, "notes": ["But for a few atoms, the crystal's cell is nearly 2 copies of a smaller one. The smaller cell's bands and phonon branches are folded into this one's zone, so a gap may be direct, or a state or mode lie at Γ, only by that folding.", "In such a compound of Bi and V, HSE06's gap may be too wide as well as too narrow, and the levels' depths err with it. The edges' error also passes into the formation energies of charged states, and of those with a shallow or localised carrier.", "The remaining notes are on the crystal's structure and ground state.", "With spin–orbit coupling a gap in r²SCAN is usually too narrow, so it needn't be nearer the real one than the gap without."], "caution": "Some of these results are doubtful; see the notes after them.", "structure": {"cell": {"a": 14.591, "b": 10.28, "c": 14.561, "beta": 89.95}, "sites": [["Bi", "2a", 0, 0, 0], ["Bi", "4c", 0.0702, 1.0059, 0.2472], ["Bi", "4c", 0.0761, 0.506, 0.7533], ["Bi", "4c", 0.0766, 0.2041, 0.5995], ["Bi", "4c", 0.0862, 0.6898, 0.0953], ["Bi", "4c", 0.0908, 0.3279, 0.0825], ["Bi", "4c", 0.1026, 0.8454, 0.5762], ["Bi", "4c", 0.1479, 0.3484, 0.328], ["Bi", "4c", 0.1532, 0.8384, 0.8327], ["Bi", "4c", 0.1623, 0.1923, 0.8477], ["Bi", "4c", 0.1738, 0.703, 0.3463], ["Bi", "4c", 0.245, 0.0219, 0.0662], ["Bi", "4c", 0.2495, 0.0525, 0.4277], ["V", "2b", 0, 0.5268, 0.5], ["O", "4c", -0.002, 0.1382, 0.8864], ["O", "4c", 0.0002, 0.3245, 0.3027], ["O", "4c", 0.001, 0.6234, 0.5961], ["O", "4c", 0.001, 0.8415, 0.1821], ["O", "4c", 0.0546, 0.0336, 0.6859], ["O", "4c", 0.0547, 0.5334, 0.1936], ["O", "4c", 0.0963, 0.4299, 0.4989], ["O", "4c", 0.1211, 0.3839, 0.8674], ["O", "4c", 0.1239, 0.8899, 0.3647], ["O", "4c", 0.14, 0.8945, 0.9939], ["O", "4c", 0.1309, 0.1616, 0.3823], ["O", "4c", 0.1298, 0.6479, 0.8704], ["O", "4c", 0.1797, 0.1985, 0.0001], ["O", "4c", 0.1763, 0.2747, 0.1901], ["O", "4c", 0.1805, 0.7729, 0.6834], ["O", "4c", 0.1823, 0.5129, 0.0557], ["O", "4c", 0.1863, 0.2675, 0.6797], ["O", "4c", 0.1896, 1.0154, 0.5556], ["O", "4c", 0.1919, 0.757, 0.1784], ["O", "4c", 0.2002, 0.724, 0.4969]], "relaxed_in": "r²SCAN", "starting_structure": "a calculated one from the Materials Project"}, "values": {"host_band_gap_eV": 2.96, "stable_charges": [2, 0], "further_charges_may_be_stable": true, "transition_levels": [{"charges": "+2/0", "above_valence_band_eV": 2.61, "below_conduction_band_eV": 0.35}], "formation_energy_with_fermi_level_at_valence_band_top_eV": {"+2": -3.91, "0": 1.32}, "formation_energy_with_fermi_level_in_mid_gap_eV": -0.94, "growth_for_these_energies": {"favours_the_defect": "most", "chemical_potentials_from_elements_at_0_K_eV": {"O": -2.14}, "in_equilibrium_with": ["elemental Bi", "solid Bi₂O₃ from the Materials Project"]}, "opposite_growth": {"chemical_potentials_from_elements_at_0_K_eV": {"O": -1.1}, "in_equilibrium_with": ["O₂ gas at 1000 K and 1 bar"], "adds_to_formation_energy_eV": 1.04}}, "ground_state": {"method": "r²SCAN", "program": "our DFT code", "energy_above_hull_meV_per_atom": 3, "magnetic_order": "none"}, "notes_on_the_results": {"notes": ["Charges from +2 to 0 were calculated, in a supercell of 66 atoms whose images lie 8.9 Å apart. There, at one mean-value k-point, away from Γ, VASP relaxed nine defect structures with PBEsol, and then, with r²SCAN, the best at each charge that the defect held. A relaxation stops, often at its first step in the second functional, once it is predicted to gain under 4 meV more in the first or 8 meV in the second, and that gain is counted. One that runs out of steps may have up to 50 meV left. The size correction (after Kumagai and Oba) uses a static permittivity taken as 36 to 44 by axis. In our DFT code's perturbation theory with r²SCAN a polar vibration is too near zero in frequency to fix the permittivity, and that vibration is taken as real and very soft. Of three sites it is on the one that is lowest at a charge of +2, by 1.18 and 1.78 eV in PBEsol. Its other charges were started only there, and on another site its levels may differ. Of the 20 sites that O has, only three were calculated.", "Aligned by the mean electrostatic potential, HSE06's valence-band top lies 0.44 eV below r²SCAN's, and its conduction-band bottom 0.20 eV above r²SCAN's, whose gap is 2.32 eV with the supercell's settings. These values leave out spin–orbit coupling, which narrows the ground state's gap by 0.26 eV. Unless it is said below, a deep level stays put while those edges move, so its depth changes by that edge's shift.", "The level (+2/0) takes more than one electron at once (negative U), and there the charge +1 lies 0.24 eV higher with its electron self-trapped (and its self-interaction taken out).", "At a charge of +2, its 4 nearest Bi (at first 2.27 to 2.69 Å away) move by up to 0.3 Å outwards and 0.1 Å inwards. At a charge of 0, its 4 nearest Bi (at first 2.27 to 2.69 Å away) move about 0.1 Å outwards.", "These energies put the crystal 3 meV per atom above its competing phases of other formulas, which is within the functional's error, so it is taken as level with them, which narrows the chemical potentials' range or fixes them.", "No run was made at a negative charge, since the search stops where PBEsol shows no level of the defect's own for more electrons, so such a state isn't ruled out.", "These further numbers aren't settled. The distortion that traps the electron costs 0.97 eV, so that its light would peak at 1.88 eV.", "With the Fermi level at the valence-band top, the formation energy is −1.06 eV at a charge of +1. By these runs that charge is never stable.", "O₂ is taken as no richer than at 1000 K and 1 bar, and all else is at 0 K. With the Fermi level less than 1.95 eV above the valence-band top its energy is below zero, so it would form until it had pushed the Fermi level back.", "The remaining notes are on the crystal's structure and ground state.", "The ground state's band edges weren't searched for again with spin–orbit coupling, so its gap with that may be too wide.", "Without spin–orbit coupling, a wide gap in r²SCAN of an oxide of Bi is typically within about 10% of the measured edge of absorption."]}, "run_times": {"this_property": ["Our DFT code, r²SCAN single point (66 atoms, 16 k-points): 20 s on 16 vCPUs (AMD EPYC).", "Our DFT code, r²SCAN single point (66 atoms, 48 k-points): 5 s on one H100 GPU.", "Our DFT code, HSE06 single point with band energies (66 atoms, 4 k-points, bands at 1 k-point): 5.6 min on 32 vCPUs (AMD EPYC).", "Our DFT code, r²SCAN single point with band energies (66 atoms, 18 k-points, bands at 4 k-points): 2.5 min on 4 vCPUs (Intel Xeon 6975P-C).", "Our DFT code, r²SCAN DFPT Γ-point phonons, permittivity and Born charges with their ground state (66 atoms, 18 k-points, further k-points of its own for the field's response): 41 min on 16 vCPUs (AMD EPYC).", "pydefect, finite-size charge corrections, 10 runs: 2 to 6 s each on 4 vCPUs, summing to 29 s.", "Its runs, timed or not, include those on the perfect crystal, and any on an element, but not those behind its hull of competing phases."]}}